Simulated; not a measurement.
{"formula": "ErGa6", "space_group": "P4/nbm", "property": "optical response and colour of a metal", "method": {"name": "r²SCAN", "program": "our DFT code", "known_error": "In our tests on 21 metals, its reflectance near 633 nm missed the measured one by 4 percentage points in the median, but by 19 to 28 in copper, TiN and AuAl₂, and in an earlier test by 38 in VN."}, "notes": ["The spectrum is that of independent particles, without local fields or spin–orbit coupling. The free electrons' damping isn't calculated, but taken as 0.1 eV. The transitions between bands are smeared by 0.1 eV, and their lifetimes, which would smooth peaks and dips, are left out.", "A reflectance is a flat surface's at normal incidence, and the colour is that of its mirror reflection in daylight. They and ε are means over polarisations. The film is free-standing and has that mean ε, and the sunlight is AM1.5G. The sphere is far smaller than the wavelength, and a value for a range is a mean over photon energy.", "The 4f electrons of Er are held in the core, so every transition from or to them is missing.", "The lowest plasmon is taken as the first energy at which ε₁ rises through zero with an ε₂ under 2, or under 5 if that zero is sharp. The strongest peak of energy loss can lie far higher. Over 8 eV ε₁ often grazes zero, so the plasmon can be many eV wide, and another zero could have counted. Its energy hasn't been tested against measurement.", "The remaining notes are on the crystal's structure and ground state.", "Er is calculated as trivalent, with its 4f electrons held in the core, so their moment and levels are left out. Its PAW file is pslibrary's, regenerated with an added f projector that was set by agreement with VASP."], "values": {"unscreened_plasma_energy_of_free_electrons_eV": 4.74, "least_unscreened_plasma_energy_over_polarisations_eV": 3.4, "polarisation_of_plasmon_and_onset": "across c", "lowest_plasmon_eV": 14.2, "interband_onset_eV": null, "reflectance_percent": {"450 nm": 67, "550 nm": 64, "633 nm": 67, "650 nm": 67}, "permittivity_at_633_nm": {"ε1": -2.1, "ε2": 38}, "interband_ε2": {"0.5 eV": 47, "0.75 eV": 40, "1 eV": 39, "1.25 eV": 44, "1.5 eV": 50, "2 eV": 37, "3 eV": 29, "5 eV": 6.0}, "plasmonic_quality_−ε1/ε2_at_633_nm": 0.05, "colour_CIELAB": {"L*": 85, "a*": 2, "b*": -2, "C*": 3}, "sunlight_absorbed_by_an_opaque_piece_percent": 34, "daylight_through_a_10_nm_film_percent": 11, "width_of_hyperbolic_range_eV": 0.0, "absorption_of_a_small_sphere_in_water_um2_per_um3": {"400 to 700 nm": 7.4, "700 to 1350 nm": 2.5}, "mean_interband_ε2_from_800_to_2500_nm": 43}, "structure": {"origin_choice": 2, "cell": {"a": 5.9, "c": 7.463}, "sites": [["Er", "2c", 0.75, 0.25, 0], ["Ga", "4g", 0.25, 0.25, 0.1619], ["Ga", "8m", 0.071, 0.929, 0.3517]], "relaxed_in": "r²SCAN", "starting_structure": "a calculated one from the Materials Project"}, "ground_state": {"method": "r²SCAN", "program": "our DFT code", "energy_above_hull_meV_per_atom": 0, "magnetic_order_without_4f_moments": "none"}, "notes_on_the_results": {"notes": ["The free electrons' plasma energy is 4.74 eV (5.3 across c and 3.4 along c). The plasmon is given for light polarised across c, where the crystal conducts best. That polarisation's ε₁ first rises through zero at 0.88 eV, but with an ε₂ of 47 that is too damped to count as a plasmon. The lowest zero that is sharp, or has little loss, is the plasmon at 14.20 eV.", "Up to 8 eV, the mean ε₂ of the transitions between bands has a local peak of 50 at 1.5 eV. For light polarised across c, the ε₂ of the transitions between bands is already over 1 at 0.3 eV, the lowest energy that is looked at, so no onset is given. A clear window, in which it stays under 1 just above the plasmon, is looked for only where the plasmon lies under 5 eV.", "At 633 nm, by axis, ε is −13 + 37i across c and 20 + 42i along c. Depending on the polarisation, it reflects 70% across c and 61% along c, a contrast of 9 points.", "The absorption of a small sphere of it in water has no strong, clear peak between 0.5 and 5 eV, but rises to 44 μm² per μm³ by 5 eV. The sphere's plasmon needs ε₁ near −3.5 and a small ε₂.", "From 1.46 eV to 2.75 eV, ε₁ is negative for one polarisation and positive for another, and that is the widest of several such stretches. But to count as hyperbolic it has to be larger in size than ε₂ in both, and no such range is 0.05 eV wide. Within that stretch it comes nearest at 2.06 eV, where ε is −12 + 33i across c and 17 + 43i along c."]}, "run_times": {"this_property": ["Our DFT code, r²SCAN single point with independent-particle optics (14 atoms, 256 k-points, 86 empty bands): 40 min on 4 vCPUs (AMD EPYC)."]}}